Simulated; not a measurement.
{"formula": "YScSe3", "space_group": "C2/m", "property": "point defect", "of": {"defect": "Zr on Sc's site", "site": ["Sc", "2a", 0, 0, 0]}, "method": {"name": "r²SCAN+rVV10 supercell at one k-point, searched from several starting structures in PBEsol, corrected for its size, and set against HSE06's band edges", "program": "VASP 6.6.1, with our DFT code for the band edges and the permittivity, and pydefect 0.10.1 for the correction"}, "notes": ["Charges from +1 to −3 were calculated, in a supercell of 50 atoms whose images lie 11.0 Å apart. There, at one mean-value k-point, away from Γ, VASP relaxed 19 defect structures with PBEsol, and then, with r²SCAN+rVV10, the best at each charge that the defect held. A relaxation stops, often at its first step in the second functional, once it is predicted to gain under 4 meV more in the first or 8 meV in the second, and that gain is counted. One that runs out of steps may have up to 50 meV left. The size correction (after Kumagai and Oba) uses a static permittivity of 18 to 26 by axis. Of two sites it is on the one that is lowest at a charge of +1, by 0.02 eV in PBEsol. Its other charges were started only there, and on another site its levels may differ."], "caution": "Some of these results are doubtful; see the notes after them.", "values": {"host_band_gap_eV": 1.44, "stable_charges": [1, 0], "transition_levels": [{"charges": "+1/0", "above_valence_band_eV": 1.26, "below_conduction_band_eV": 0.18}], "formation_energy_with_fermi_level_at_valence_band_top_eV": {"+1": -1.01, "0": 0.24, "-1": 1.89, "-2": 3.98}, "formation_energy_with_fermi_level_in_mid_gap_eV": -0.29, "growth_for_these_energies": {"favours_the_defect": "most", "chemical_potentials_from_elements_at_0_K_eV": {"Zr": -1.54, "Sc": -2.48}, "in_equilibrium_with": ["the phases into which the crystal would decompose, in its place", "solid Sc₂Se₃ from the Materials Project", "solid Zr₂Se₃ (structure by analogy)"]}, "unpaired_electrons": {"+1": 0, "0": 1}, "capture_of_a_carrier": {"charge_before": 0, "captures": "hole", "zero_phonon_line_eV": 1.26, "relaxation_energy_eV": 0.21, "mean_phonon_energy_meV": null, "huang_rhys_factor": null, "classical_barrier_to_nonradiative_capture_eV": null, "emission_peak_if_radiative_eV": 1.05, "emission_width_at_300_K_eV": 0.25}}, "structure": {"cell": {"a": 6.822, "b": 12.063, "c": 6.68, "beta": 109.79}, "sites": [["Y", "4g", 0, 0.3318, 0], ["Sc", "2a", 0, 0, 0], ["Sc", "2d", 0, 0.5, 0.5], ["Se", "4i", 0.25, 0, 0.743], ["Se", "8j", 0.244, 0.156, 0.2535]], "relaxed_in": "r²SCAN+rVV10", "starting_structure": "a calculated one from the Alexandria database"}, "ground_state": {"method": "r²SCAN+rVV10", "program": "our DFT code", "energy_above_hull_meV_per_atom": 25, "magnetic_order": "none"}, "notes_on_the_results": {"notes": ["Aligned by the mean electrostatic potential, HSE06's valence-band top lies 0.22 eV below r²SCAN+rVV10's, and its conduction-band bottom 0.23 eV above r²SCAN+rVV10's, whose gap is 0.99 eV with the supercell's settings. Unless it is said below, a deep level stays put while those edges move, so its depth changes by that edge's shift.", "No negative state was found to be stable in the gap (though the crossing (0/−1) lies only 0.20 eV inside the conduction band).", "At a charge of +1, it has 6 Se at 2.68 to 2.75 Å, where Sc had 6 Se at 2.70 to 2.80 Å. At a charge of 0, with one unpaired electron and 39% of the atoms' spin on one Zr, it has 6 Se at 2.72 to 2.77 Å, where Sc had 6 Se at 2.70 to 2.80 Å.", "These energies put the crystal 25 meV per atom above its competing phases of other formulas, which is within the functional's error, so it is taken as level with them, which narrows the chemical potentials' range or fixes them.", "At a charge of 0 the defect can capture a hole from the valence-band top, which frees 1.26 eV. The atoms then move, by 1.4 amu^½ Å in mass-weighted distance, and give 0.21 eV to phonons, so the emission peaks at 1.05 eV. Of that relaxation, 0.14 eV is the correction for the cell's size, mostly for the ions' polarisation beyond it. The motion and its forces are only those within the cell. They relax too little within the cell for the phonons' energy to be told from noise, but by a classical estimate the band is 0.25 eV wide at half its height at 300 K. As it came, that energy is 25 meV, for a Huang–Rhys factor of 8.4, which is only for information. The two states' parabolas cross 1.3 eV up, which is the classical barrier to capture without light. Any error in HSE06's gap passes into these energies. With so little relaxation the barrier can't be told from noise either. In our tests in GaN, this method's emission peaks were 0.15 to 0.9 eV too low.", "Where Zr has a partly filled d or f shell, its levels are less sure, since r²SCAN misplaces such a shell. At a charge of −1 the extra electrons spread widely from each of the search's usual starting structures that settled in PBEsol, whose conduction band lies too low. So four distorted starting structures were relaxed again at a k-point where that band lies 0.38 eV higher. None gave a settled structure with those electrons localised in the gap. A DX centre isn't ruled out.", "With the Fermi level at the valence-band top, the formation energy is 5.93 eV at a charge of −3. By these runs that charge is never stable, and in a larger cell the defect may not keep it.", "With the Fermi level less than 1.01 eV above the valence-band top its energy is below zero, so it would form until it had pushed the Fermi level back.", "At a charge of −1 and −2, where it isn't stable, the last carriers may be the band's own, which only so small a cell holds near the defect. Only the nearest neighbours are listed, so longer bonds may be left out.", "The remaining notes are on the crystal's structure and ground state.", "At its size, the gap in r²SCAN+rVV10 is typically 20 to 40% too narrow, by our tests, and can be under half the real one."], "on_the_method": {"known_error": "Twenty donors' levels were 0.15 eV from measured ones on average, but the seven deeper than 0.1 eV were 0.4 off and the worst 1.4; formation energies were 0.5 eV off for Schottky and Frenkel pairs, nearly all in halides, and a like calculation of neutral oxygen vacancies was 0.8 eV off."}}, "run_times": {"this_property": ["Our DFT code, r²SCAN single point, 2 runs (10 atoms): 8 s (36 k-points) and 21 s (180 k-points) on 4 vCPUs (AMD EPYC).", "Our DFT code, r²SCAN single point with band energies, 3 runs (10 atoms): from 12 s (80 k-points, bands at 4 k-points) to 25 s (36 k-points, bands at 68 k-points) on 4 vCPUs (AMD EPYC), summing to 50 s.", "Our DFT code, HSE06 single point (10 atoms, 4×4×4 k-mesh): 78 s on 16 vCPUs (AMD EPYC).", "Our DFT code, r²SCAN DFPT Γ-point phonons, permittivity and Born charges with their ground state (10 atoms, 4×4×4 k-mesh, further k-points of its own for the field's response): 65 s on 16 vCPUs (AMD EPYC).", "pydefect, finite-size charge corrections, 23 runs: 2 to 4 s each on 4 vCPUs, summing to 62 s.", "Its runs, timed or not, include those on the perfect crystal, and any on an element, but not those behind its hull of competing phases."]}}